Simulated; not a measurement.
{"formula": "Na2Ga2GeS6", "space_group": "Fdd2", "property": "elastic stiffness", "method": {"name": "r²SCAN, from the stresses under strains of about 1% with the atoms relaxed, at 0 K", "program": "dft", "known_error": "In our tests of r²SCAN on semiconductors and insulators without moments, the bulk modulus was typically 6% from the measured one (167 crystals), and the shear modulus 4%, mostly too high (57)."}, "notes": ["The constants are the independent ones, in Voigt's notation, with x along a and y in the plane of a and b.", "The first three moduli are a polycrystal's, as Hill's means of Reuss's and Voigt's bounds, and they give the sound speeds and the Debye temperature. The hydrostatic bulk modulus is a single crystal's, in the limit of zero pressure. The minimum conductivity is Cahill's estimate of what vibrations alone would carry in the same solid fully disordered, at high temperature, and isn't the crystal's.", "An elastically stable crystal can still have unstable vibrations.", "The remaining notes are on the crystal's structure and ground state.", "The gap in r²SCAN is typically 20 to 30% too narrow, by our tests."], "caution": "Some of these results are doubtful; see the notes after them.", "values": {"bulk_modulus_GPa": 28.8, "shear_modulus_GPa": 9.9, "young_modulus_GPa": 26.7, "poisson_ratio": 0.35, "elastically_stable": true, "elastic_constants_GPa": {"C11": 64.6, "C12": 19.9, "C13": 28.5, "C22": 51.9, "C23": 13.8, "C33": 34.4, "C44": 2.7, "C55": 17.3, "C66": 12.3}, "density_g_per_cm3": 2.86, "hydrostatic_bulk_modulus_GPa": 27.1, "bulk_modulus_bounds_GPa": [27.1, 30.6], "shear_modulus_bounds_GPa": [7.5, 12.4], "universal_anisotropy_index": 3.4, "bulk_over_shear_modulus": 2.91, "young_moduli_along_x_y_z_GPa": [39.4, 44.6, 21.3], "linear_compressibilities_along_x_y_z_per_TPa": [1.58, 12.6, 22.7], "longitudinal_sound_speed_km_per_s": 3.83, "transverse_sound_speed_km_per_s": 1.86, "mean_sound_speed_km_per_s": 2.09, "debye_temperature_K": 217, "minimum_lattice_thermal_conductivity_W_per_m_K": 0.51}, "measured": ["Measured: density 2.918 g/cm³ (orthorhombic, calculated from X-ray cell).", "Measured: density 2.918 g/cm³ (orthorhombic, from X-ray cell).", "Measured: density 2.944 g/cm³ (orthorhombic, calculated from X-ray cell)."], "structure": {"cell": {"a": 12.588, "b": 22.667, "c": 7.322}, "sites": [["Na", "16b", 0.0834, 0.2049, 0], ["Ga", "16b", 0.1092, 0.1171, 0.538], ["Ge", "8a", 0, 0, 0.2536], ["S", "16b", 0.0502, 0.4251, 0.5806], ["S", "16b", 0.0643, 0.3612, 0.0689], ["S", "16b", 0.1109, 0.2735, 0.6763]], "relaxed_in": "r²SCAN", "starting_structure": "a measured one from the Crystallography Open Database"}, "ground_state": {"method": "r²SCAN", "program": "dft", "energy_above_hull_meV_per_atom": 0, "magnetic_order": "none"}, "notes_on_the_results": {"notes": ["The crystal is so anisotropic that its polycrystal's shear modulus, and what follows from that, is only a rough guide."]}, "run_times": {"this_property": ["r²SCAN relaxation in a fixed cell for the elastic constants, 7 runs (22 atoms, 48 k-points): from 36 s (3 steps) to 2.8 min (6 steps) on 4 vCPUs, summing to 13 min."]}}